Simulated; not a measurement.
{"formula": "Ni6OF11", "space_group": "Pm", "property": "electric field gradients and quadrupole couplings", "method": {"name": "r²SCAN+U (U = 2.4 eV on Ni)", "program": "our DFT code", "known_error": "In our tests on 74 crystals, none a known magnet or with a U, 83 quadrupole couplings lay typically 10% from the measured ones, but small ones can be far off, and in four salts with nearly degenerate d orbitals Fe's Mössbauer splittings were mostly 1.6 to 3 times too large."}, "notes": ["The gradients are for atoms at rest. Vzz is the tensor's principal value of largest size. A coupling is the size of eQVzz/h, for the isotope's tabulated quadrupole moment Q (Stone, IAEA, INDC(NDS)-0833, 2021). A site's number counts its element's sites in the structure's order.", "The gradients are those of the magnetic state, whose order, uneven filling of the orbitals or slight distortion can give a site a gradient or an asymmetry that the structure's symmetry forbids. Where it makes a site's atoms differ, the largest is given. An NQR line leaves out the hyperfine field of that order, which would split it.", "The remaining notes are on the crystal's structure and ground state.", "In our tests on five chlorides and bromides, the gap in r²SCAN with a U was up to 1.5 eV too narrow. We have tested no fluoride, whose gap may be several eV too narrow.", "r²SCAN+U can choose the wrong magnetic order, or give one to a crystal that really has none."], "caution": "Some of these results are doubtful; see the notes after them.", "values": {"sites": {"Ni1": {"Vzz_1e21_V_per_m2": -4.78, "asymmetry": 0.75, "isotope": "61Ni", "quadrupole_coupling_size_MHz": 18.7, "highest_NQR_line_MHz": 10.2}, "Ni2": {"Vzz_1e21_V_per_m2": -0.86, "asymmetry": 0.0, "isotope": "61Ni", "quadrupole_coupling_size_MHz": 3.37, "highest_NQR_line_MHz": 1.68}, "Ni3": {"Vzz_1e21_V_per_m2": -1.24, "asymmetry": 0.01, "isotope": "61Ni", "quadrupole_coupling_size_MHz": 4.84, "highest_NQR_line_MHz": 2.42}, "Ni4": {"Vzz_1e21_V_per_m2": -0.81, "asymmetry": 0.01, "isotope": "61Ni", "quadrupole_coupling_size_MHz": 3.17, "highest_NQR_line_MHz": 1.59}, "Ni5": {"Vzz_1e21_V_per_m2": -0.84, "asymmetry": 0.01, "isotope": "61Ni", "quadrupole_coupling_size_MHz": 3.31, "highest_NQR_line_MHz": 1.65}, "Ni6": {"Vzz_1e21_V_per_m2": 6.47, "asymmetry": 0.07, "isotope": "61Ni", "quadrupole_coupling_size_MHz": 25.4, "highest_NQR_line_MHz": 12.7}, "O": {"Vzz_1e21_V_per_m2": 17.2, "asymmetry": 0.11, "Vzz_axis": "at 90° to its shortest bond (to Ni)", "isotope": "17O", "quadrupole_coupling_size_MHz": 10.6, "highest_NQR_line_MHz": 3.18}, "F1": {"Vzz_1e21_V_per_m2": -9.07, "asymmetry": 0.45}, "F2": {"Vzz_1e21_V_per_m2": -9.48, "asymmetry": 0.43}, "F3": {"Vzz_1e21_V_per_m2": -8.62, "asymmetry": 0.53}, "F4": {"Vzz_1e21_V_per_m2": -9.52, "asymmetry": 0.42}, "F5": {"Vzz_1e21_V_per_m2": -9.5, "asymmetry": 0.42}, "F6": {"Vzz_1e21_V_per_m2": -9.49, "asymmetry": 0.43}, "F7": {"Vzz_1e21_V_per_m2": -9.63, "asymmetry": 0.39}, "F8": {"Vzz_1e21_V_per_m2": -9.54, "asymmetry": 0.43}, "F9": {"Vzz_1e21_V_per_m2": -9.68, "asymmetry": 0.42}, "F10": {"Vzz_1e21_V_per_m2": -9.48, "asymmetry": 0.42}, "F11": {"Vzz_1e21_V_per_m2": -9.63, "asymmetry": 0.49}}}, "structure": {"cell": {"a": 4.659, "b": 3.063, "c": 13.976, "beta": 90.55}, "sites": [["Ni", "1a", 0, 0, 0], ["Ni", "1a", 0.0087, 0, 0.3358], ["Ni", "1a", 0.0186, 0, 0.6703], ["Ni", "1b", 0.5046, 0.5, 0.1687], ["Ni", "1b", 0.514, 0.5, 0.503], ["Ni", "1b", 0.5283, 0.5, 0.841], ["O", "1a", 0.7118, 0, 0.9025], ["F", "1a", 0.3082, 0, 0.1013], ["F", "1a", 0.3148, 0, 0.4369], ["F", "1a", 0.3184, 0, 0.7728], ["F", "1a", 0.7007, 0, 0.2353], ["F", "1a", 0.7143, 0, 0.5685], ["F", "1b", 0.2023, 0.5, 0.2691], ["F", "1b", 0.2111, 0.5, 0.9385], ["F", "1b", 0.2148, 0.5, 0.6045], ["F", "1b", 0.8126, 0.5, 0.0699], ["F", "1b", 0.8139, 0.5, 0.4017], ["F", "1b", 0.8182, 0.5, 0.7352]], "relaxed_in": "r²SCAN+U (U = 2.4 eV on Ni)", "starting_structure": "a calculated one from the Alexandria database"}, "ground_state": {"method": "r²SCAN+U", "program": "our DFT code", "energy_above_hull_meV_per_atom": 35, "magnetic_order": "antiferromagnetic"}, "notes_on_the_results": {"notes": ["By Löwdin's projections, O's p orbital along the axis of Vzz holds 1.22 electrons, and the two across it 1.80 each on average. These counts move charge from anions to cations, so they compare only between sites with like neighbours, and to about 0.03 electron. In our tests such counts followed large changes of a gradient, but not always those of about 10%.", "The gradient at Ni1, Ni2, Ni3, Ni4, Ni5 and Ni6 is less sure than the known error says. In our repeats of gradients over 0.3 × 10²¹ V/m² that passed our other checks, our DFT code's and VASP's sizes differed by over a quarter at 17 of 48 sites of Ni and 12 of 44 of Ir, against 4% of all others."]}, "run_times": {"this_property": ["Our DFT code, r²SCAN+U single point with electric field gradients (36 atoms, 90 k-points, spin-polarised): 3.8 min on 16 vCPUs (Intel Xeon).", "Our DFT code, r²SCAN+U single point (36 atoms, 90 k-points, spin-polarised): 3.5 min on 16 vCPUs (Intel Xeon).", "Together these used 2.0 vCPU-hours."]}}